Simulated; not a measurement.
{"formula": "Ba3Sc2PuO9", "space_group": "P-3m1", "property": "effective masses", "method": {"name": "r²SCAN without spin–orbit coupling or phonons, as the bare bands' conductivity masses, averaged over each edge's carriers at 300 K", "program": "The DFT code and BoltzTraP2 26.3.1"}, "notes": ["A carrier's mass is the harmonic mean over directions.", "The distance to the next band is the least at one k-point, among the states within 0.1 eV of the edge.", "A density-of-states mass is that of one band with both spins which would hold as many carriers.", "The moments are held in their order, which a real crystal may have lost at 300 K. Another order, even of nearly the same energy, can halve or double a heavy mass.", "In reality an actinide's 5f bands are much changed by spin–orbit coupling and by correlation, which are left out, so the figures for any edge that is made of them are only a rough guide.", "The remaining notes are on the crystal's structure and ground state.", "A partly filled 5f shell has several states in r²SCAN, and a calculation can end in one that is up to 0.1 eV per atom above the lowest, with another gap and another ranking of the magnetic orders.", "r²SCAN puts the filled 5f levels of plutonium too high and the empty ones too low, so the real gap may be much wider than r²SCAN's, as it was by 1.5 to 2 eV in our tests of three dioxides.", "The ground state's two gaps alone don't show whether spin–orbit coupling has inverted the bands.", "With spin–orbit coupling a gap in r²SCAN is usually too narrow, unless the bands are inverted, so it needn't be nearer the real one than the gap without.", "r²SCAN can choose the wrong magnetic order, or give one to a crystal that really has none."], "caution": "Some of these results are doubtful; see the notes after them.", "structure": {"cell": {"a": 5.916, "c": 7.318}, "sites": [["Ba", "1a", 0, 0, 0], ["Ba", "2d", "1/3", "2/3", 0.3177], ["Sc", "2d", "1/3", "2/3", 0.8489], ["Pu", "1b", 0, 0, 0.5], ["O", "3e", 0.5, 0, 0], ["O", "6i", 0.1637, 0.8363, 0.6636]], "relaxed_in": "r²SCAN", "starting_structure": "a calculated one from the Alexandria database"}, "values": {"electron_mass_mₑ": 18, "electron_masses_by_direction_mₑ": {"in the ab plane": 14, "along c": 33}, "electron_density_of_states_mass_mₑ": 18, "effective_density_of_conduction_states_at_300_K_per_cm3": 1.9e+21, "conduction_bottom_at": "M", "distance_to_the_next_conduction_band_of_its_spin_eV": 0.0, "distance_to_the_conduction_bottom_of_the_other_spin_eV": 0.6, "hole_mass_mₑ": 3.1, "hole_masses_by_direction_mₑ": {"in the ab plane": 2.2, "along c": 21}, "hole_density_of_states_mass_mₑ": 2.0, "effective_density_of_valence_states_at_300_K_per_cm3": 7.3e+19, "valence_top_at": "Γ", "distance_to_the_next_valence_band_of_its_spin_eV": 0.86, "distance_to_the_valence_top_of_the_other_spin_eV": 0.89}, "ground_state": {"method": "r²SCAN", "program": "dft", "energy_above_hull_meV_per_atom": 0, "magnetic_order": "ferromagnetic", "kind_of_order_is_decided_in_this_method": false}, "notes_on_the_results": {"notes": ["Spin–orbit coupling, which is left out, takes much of r²SCAN's gap, so the real masses may be far from these, and even several times lighter.", "HSE06 puts the conduction bottom at L, so the electrons' masses may differ from these.", "The gap of these bands, 0.71 eV, is well under HSE06's, 2.48, so their edges may be other states than the real ones, or have other shapes.", "The remaining notes are on the crystal's structure and ground state.", "The ground state's moments on plutonium are the spins alone, without the orbital moments that spin–orbit coupling brings. The real moments on plutonium, and their order, may be quite different, or they may vanish.", "The magnetic order is undecided, since the lowest states are too close to rank with confidence."], "on_the_method": {"known_error": "We have no test on magnets or on bands as narrow as its electrons' and holes', whose masses depend strongly on the functional, and whose real carriers often hop as small polarons."}}, "run_times": {"this_property": ["r²SCAN single point with band energies, 6 runs (15 atoms, 288 k-points, spin-polarised): from 14 s (bands at 38 k-points) to 71 s (bands at 320 k-points) on 16 vCPUs, summing to 4.5 min.", "BoltzTraP2, band interpolation and Boltzmann transport (15 atoms, 3 bands, 231 irreducible k-points): 3 s on 4 vCPUs (AMD EPYC).", "Together these used 72 vCPU-minutes."]}}